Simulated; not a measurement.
{"material": "amorphous Si₇₃Al₂₇ oxynitride with 58% N", "family": "silicate glasses and oxynitrides", "design": {"base": "Si", "second": "Al", "second_percent": 27, "third": null, "third_percent": 0, "fourth": null, "fourth_percent": 0, "nitrogen": 58}, "nominal_atomic_percent": {"Al": 11.04, "N": 34.29, "O": 24.83, "Si": 29.85}, "method": "One cell of this glass, which learned potentials quenched from the melt and DFT then relaxed. One cell's values scatter about the glass's. Springs kept the hot anions from pairing. So fast a quench leaves more disorder than a real glass has, and the composition may really crystallise or unmix. VASP then calculated the cells in r²SCAN+rVV10 at one k-point, without spin. A learned potential proposes how the ions follow a strain or a field, and directions in which it slides are pinned. That can leave one cell's modulus a fifth too high. The moduli are Voigt's averages, an upper bound. Neighbours are counted within 1.32 times the cation's usual distance to its three nearest anions, and their means are over the cations. The mean bond length averages each kind of bond's median. The formation energy is from the elements' crystals and molecules, with no correction. The electrons' responses are plain r²SCAN's. The spectrum is of independent electrons on a finer mesh, with the empty bands raised by HSE06's shift. Tauc's line is fitted where α is 30,000 to 200,000 per cm, and no gap is given where it ends well below the cells' lowest transitions. The index is at 633 nm, from ε∞ in a finite field, with that spectrum's dispersion.", "check_against_measurements": {"summary": "Against measurements on dense films and bulk glasses of oxides and oxynitrides, this method's mean error, and its root-mean-square error in a change, were: density 1% low and 5% (45 cases); Young's modulus 18% low and 21% (29 cases); index 1% high and 3% (34 cases); dielectric constant κ 3% low and 37% (76 cases); Tauc gap 13% low and 23% (31 cases, and 1 with no value). Over amorphous materials of all sorts, they were 1% high and 2% for 50 bond lengths, and 1% high and 13% for 53 coordination numbers. No formation energy or thermal conductivity was compared.", "properties": {"density": {"bar": "met", "least_change_taken_as_resolved": "12%"}, "Young's modulus": {"bar": "missed, with an error in a change of 21% (23% among films), against a bar of 11% and 64% for predicting no change", "least_change_taken_as_resolved": "26%"}, "refractive index": {"bar": "missed, with an error in a change of 4.1% among films, against a bar of 3.5% and 19% for predicting no change", "least_change_taken_as_resolved": "7%"}, "dielectric constant κ": {"bar": "missed, with an error in a change of 37% (45% among films), against a bar of 15% and 90% for predicting no change", "least_change_taken_as_resolved": "45%"}, "Tauc gap": {"bar": "missed, with an error in a change of 23%, against a bar of 9% and 39% for predicting no change", "least_change_taken_as_resolved": "26%"}, "mean bond length": {"bar": "missed, with an error in a change of 2.7% among films, against a bar of 2% and 22% for predicting no change", "least_change_taken_as_resolved": "4%"}, "mean coordination number": {"bar": "missed, with an error in a change of 13% (15% among films), against a bar of 10% and 69% for predicting no change", "least_change_taken_as_resolved": "17%"}}}, "atoms_in_the_cell": {"Al": 11, "N": 35, "O": 24, "Si": 30}, "density_g_per_cm3": 3.015, "youngs_modulus_gpa": 186.367, "mean_coordination": 4.073, "mean_bond_length_angstrom": 1.747, "formation_energy_ev_per_atom": -1.81, "static_dielectric_constant": 9.075, "refractive_index": 1.886, "tauc_gap_ev": 4.956, "bulk_modulus_gpa": 114.054, "shear_modulus_gpa": 75.903, "electronic_dielectric_constant": 3.472, "hse06_gap_between_levels_at_gamma_ev": 4.414, "failures": [], "structure_from_the_learned_potential": {"cubic_cell_side_angstrom": 10.362, "positions_angstrom": {"Al": [[6.776, 6.708, 10.183], [9.239, 2.153, 7.62], [2.16, 6.798, 6.127], [9.526, 4.386, 10.138], [5.899, 3.293, 8.117], [9.598, 7.055, 9.577], [6.241, 6.971, 3.504], [1.475, 9.673, 0.001], [1.324, 4.636, 8.085], [3.339, 0.588, 1.901], [7.656, 9.334, 4.129]], "N": [[9.003, 9.415, 5.291], [6.629, 1.712, 1.309], [2.301, 4.494, 3.595], [8.335, 5.641, 9.168], [9.546, 8.187, 8.195], [5.597, 5.455, 4.269], [0.343, 8.614, 3.46], [6.355, 8.305, 4.817], [6.973, 9.35, 7.672], [1.071, 8.258, 6.202], [4.787, 2.193, 7.267], [9.911, 0.262, 7.563], [0.005, 8.694, 0.771], [9.921, 4.536, 3.677], [3.643, 2.032, 0.82], [3.0, 6.203, 7.73], [9.979, 3.767, 8.343], [8.035, 10.007, 9.827], [1.526, 0.788, 2.38], [7.681, 9.496, 2.249], [5.823, 4.851, 7.118], [5.201, 0.596, 9.302], [0.981, 0.444, 5.1], [8.492, 4.131, 1.246], [8.27, 4.816, 6.082], [1.827, 8.736, 8.815], [8.767, 1.814, 5.814], [5.739, 8.377, 10.24], [3.637, 4.155, 5.617], [3.255, 6.838, 4.636], [0.964, 5.184, 6.109], [5.557, 3.429, 9.874], [1.073, 3.428, 1.184], [0.014, 6.002, 1.732], [6.183, 3.009, 5.164]], "O": [[3.552, 4.697, 0.832], [2.676, 0.676, 7.385], [3.152, 9.503, 0.787], [2.143, 7.359, 2.17], [4.939, 0.05, 2.362], [3.311, 7.16, 10.306], [9.356, 1.602, 1.416], [3.557, 1.575, 4.988], [0.897, 6.156, 9.231], [4.738, 9.86, 6.655], [7.678, 3.033, 8.077], [2.342, 3.641, 9.12], [7.834, 6.403, 2.963], [5.253, 7.432, 7.131], [9.469, 6.808, 4.995], [2.882, 9.414, 3.674], [0.983, 0.985, 10.201], [8.261, 7.515, 0.407], [1.47, 2.702, 6.092], [8.049, 2.734, 3.347], [5.248, 5.932, 9.286], [6.876, 0.656, 4.055], [6.033, 5.736, 1.14], [4.589, 7.734, 2.346]], "Si": [[8.591, 9.102, 0.845], [0.612, 1.691, 1.253], [1.332, 10.032, 3.613], [8.883, 5.32, 2.443], [4.34, 0.67, 7.729], [5.241, 1.912, 0.178], [8.072, 2.579, 1.74], [7.505, 2.077, 4.704], [0.6, 8.954, 7.676], [6.484, 0.378, 2.368], [2.237, 1.249, 5.925], [2.681, 3.381, 0.32], [8.57, 9.534, 8.225], [9.75, 0.447, 5.788], [6.507, 4.679, 5.558], [0.542, 7.645, 2.046], [5.905, 8.722, 6.414], [8.421, 4.572, 7.826], [4.271, 8.25, 0.692], [6.36, 9.673, 9.321], [10.174, 8.225, 5.041], [5.048, 4.858, 0.22], [0.929, 4.607, 2.561], [1.969, 4.023, 5.262], [3.895, 5.265, 4.34], [4.577, 2.695, 5.699], [9.742, 5.245, 5.237], [4.772, 6.041, 7.705], [3.202, 7.854, 3.309], [2.319, 7.124, 9.044]]}}, "structure_relaxed_by_dft": {"cubic_cell_side_angstrom": 10.351, "positions_angstrom": {"Al": [[6.783, 6.692, 10.173], [9.252, 2.166, 7.596], [2.156, 6.782, 6.12], [9.534, 4.378, 10.127], [5.904, 3.287, 8.111], [9.593, 7.053, 9.581], [6.221, 6.96, 3.486], [1.484, 9.67, 10.349], [1.336, 4.647, 8.08], [3.34, 0.578, 1.92], [7.634, 9.318, 4.129]], "N": [[8.989, 9.4, 5.278], [6.622, 1.714, 1.304], [2.299, 4.485, 3.592], [8.312, 5.646, 9.161], [9.55, 8.19, 8.204], [5.586, 5.44, 4.254], [0.344, 8.598, 3.446], [6.328, 8.29, 4.808], [6.969, 9.333, 7.66], [1.072, 8.243, 6.196], [4.78, 2.191, 7.266], [9.91, 0.266, 7.544], [0.014, 8.682, 0.756], [9.915, 4.538, 3.666], [3.64, 2.026, 0.837], [2.985, 6.176, 7.73], [9.974, 3.778, 8.33], [8.026, 9.998, 9.815], [1.518, 0.784, 2.366], [7.686, 9.488, 2.253], [5.827, 4.855, 7.115], [5.188, 0.593, 9.3], [0.974, 0.426, 5.089], [8.48, 4.138, 1.233], [8.257, 4.806, 6.071], [1.845, 8.734, 8.804], [8.752, 1.818, 5.804], [5.742, 8.364, 10.23], [3.625, 4.15, 5.62], [3.254, 6.825, 4.634], [0.961, 5.175, 6.103], [5.544, 3.426, 9.864], [1.073, 3.425, 1.172], [0.019, 5.995, 1.716], [6.162, 3.004, 5.158]], "O": [[3.552, 4.689, 0.85], [2.66, 0.675, 7.38], [3.152, 9.485, 0.796], [2.151, 7.338, 2.173], [4.943, 0.046, 2.364], [3.309, 7.141, 10.302], [9.345, 1.611, 1.433], [3.548, 1.569, 4.981], [0.893, 6.161, 9.222], [4.727, 9.854, 6.652], [7.677, 3.022, 8.064], [2.351, 3.645, 9.111], [7.828, 6.41, 2.963], [5.22, 7.434, 7.13], [9.467, 6.797, 4.992], [2.882, 9.41, 3.651], [0.974, 0.986, 10.179], [8.258, 7.508, 0.42], [1.452, 2.684, 6.078], [8.018, 2.766, 3.345], [5.246, 5.923, 9.281], [6.875, 0.659, 4.048], [6.029, 5.737, 1.151], [4.596, 7.716, 2.348]], "Si": [[8.59, 9.098, 0.844], [0.608, 1.693, 1.246], [1.321, 10.02, 3.599], [8.869, 5.322, 2.43], [4.324, 0.67, 7.731], [5.231, 1.909, 0.183], [8.055, 2.594, 1.738], [7.49, 2.085, 4.697], [0.613, 8.949, 7.667], [6.488, 0.378, 2.361], [2.223, 1.232, 5.912], [2.685, 3.372, 0.324], [8.565, 9.529, 8.214], [9.728, 0.447, 5.773], [6.497, 4.676, 5.546], [0.551, 7.631, 2.032], [5.893, 8.712, 6.404], [8.401, 4.58, 7.818], [4.274, 8.233, 0.694], [6.354, 9.663, 9.313], [10.166, 8.217, 5.032], [5.045, 4.853, 0.229], [0.931, 4.601, 2.55], [1.959, 4.008, 5.259], [3.884, 5.247, 4.328], [4.562, 2.691, 5.699], [9.73, 5.232, 5.227], [4.763, 6.033, 7.703], [3.206, 7.843, 3.312], [2.32, 7.12, 9.038]]}}, "run_times": ["melt and quench on the learned potential PET-MAD-S 1.6, 6 runs (98 to 103 atoms): 7,453 to 8,297 s each on 4 vCPUs (AMD EPYC).", "r²SCAN+rVV10 relaxation in VASP, 6 runs (98 to 103 atoms): 202 to 392 s each on 16 vCPUs (AMD EPYC, Intel Xeon).", "r²SCAN response to a field in VASP, 4 runs (98 to 103 atoms): 338 to 570 s each on 16 vCPUs (Intel Xeon).", "r²SCAN+rVV10 force constants in VASP, 4 runs (98 to 103 atoms): 331 to 729 s each on 16 vCPUs (AMD EPYC, Intel Xeon).", "r²SCAN+rVV10 elastic constants in VASP, 6 runs (98 to 103 atoms): 512 to 833 s each on 16 vCPUs (AMD EPYC).", "HSE06 levels in VASP, 4 runs (98 to 103 atoms): 71 to 94 s each on 16 vCPUs (Intel Xeon).", "r²SCAN optical spectrum in VASP, 4 runs (98 to 103 atoms): 289 to 490 s each on 16 vCPUs (AMD EPYC, Intel Xeon)."]}